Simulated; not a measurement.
{"formula": "MgSn2O5", "space_group": "Cmcm", "property": "point defect", "of": {"defect": "Li on Mg's site"}, "method": {"name": "DD-RSH-CAM supercell at one k-point, with the atoms held where r²SCAN left them after a search in PBEsol, and corrected for its size", "program": "VASP 6.6.1, with our DFT code for the band gap and the permittivities, and pydefect 0.10.1 for the correction", "known_error": "Four deep acceptors' levels were 0.4 to 1.2 eV deeper than measured."}, "notes": ["Charges from +3 to −1 were calculated, in a supercell of 80 atoms whose images lie 10.2 Å apart. There, at one mean-value k-point, away from Γ, VASP relaxed 14 defect structures with PBEsol, and then, with r²SCAN, the best at each charge that the defect held. A relaxation stops, often at its first step in the second functional, once it is predicted to gain under 4 meV more in the first or 8 meV in the second, and that gain is counted. One that runs out of steps may have up to 50 meV left. The size correction (after Kumagai and Oba) uses a static permittivity of 8.1 to 10.8 by axis.", "This Li has no valence electron left to give once the defect's charge is −1, so at +1 the further holes are on the host's atoms. Only the nearest neighbours are listed, so longer bonds may be left out.", "In our tests on nine oxides of Zn, Cd or main-group metals, DD-RSH-CAM's gap was always wider than the measured one, by 0.7 eV on average. So this gap may be too wide, and levels may lie nearer one edge or both than is given.", "The remaining notes are on the crystal's structure and ground state.", "The gap in r²SCAN is typically 20 to 30% too narrow, by our tests."], "caution": "Some of these results are doubtful; see the notes after them.", "structure": {"cell": {"a": 3.941, "b": 10.319, "c": 10.214}, "sites": [["Mg", "4c", 0, 0.1877, 0.25], ["Sn", "8f", 0, 0.1356, 0.5666], ["O", "4c", 0, 0.7745, 0.25], ["O", "8f", 0, 0.0516, 0.1151], ["O", "8f", 0, 0.3059, 0.0642]], "relaxed_in": "r²SCAN", "starting_structure": "a calculated one from the Materials Project"}, "values": {"host_band_gap_eV": 5.23, "stable_charges": [1, -1], "further_charges_may_be_stable": true, "transition_levels": [{"charges": "+1/-1", "above_valence_band_eV": 2.57, "below_conduction_band_eV": 2.65}]}, "ground_state": {"method": "r²SCAN", "program": "our DFT code", "energy_above_hull_meV_per_atom": 57, "magnetic_order": "none"}, "notes_on_the_results": {"notes": ["VASP then ran DD-RSH-CAM on five of the defect's structures and on the perfect cell, with the atoms held. Those are the states that were stable in r²SCAN or might become so, and the hybrid hasn't tested any other charge. The valence-band top is the perfect cell's highest level, moved by r²SCAN's step from its k-point to the true top, and the gap of 5.2 eV is DD-RSH-CAM's by our DFT code. These values leave out spin–orbit coupling, which hardly changes the ground state's gap. DD-RSH-CAM's share of exact exchange falls from 100% at short range to 28% at long range, which is the inverse of the crystal's electronic permittivity, and is half way between at 0.4 Å.", "A charge of +2 isn't counted, since in r²SCAN the last carrier at +2 lies on the host, and is repelled by the defect.", "As the Fermi level rises through the gap, the defect's charge seems to go from +2 to +1, then −1. (+2/+1) isn't settled, and came out 2.23 eV above the valence-band top and 2.99 eV below the conduction-band bottom. (+1/−1) lies 2.57 eV above the valence-band top and 2.65 eV below the conduction-band bottom. It takes more than one electron at once (negative U), and there the charge 0 lies 0.19 eV higher.", "Counting from the valence-band top, the study from r²SCAN's energies, in HSE06's gap of 3.6 eV, has (+2/+1) at 0.76 eV; (+1/0) unsettled at 0.93 eV; (0/−1) at 1.61 eV. That puts (+2/+1) 2.85 eV and (0/−1) 1.99 eV below HSE06's conduction-band bottom. That study's energy at a charge of 0 isn't plain r²SCAN's, whose self-interaction tends to spread a carrier. The trapped hole's energy is taken from its orbital, as calculated in the same structure without that carrier. Not all of that study's levels are settled.", "At a charge of −1, it has 6 O at 1.87 to 2.45 Å, where Mg had 6 O at 1.97 to 2.26 Å. At a charge of +1, it has 6 O at 1.99 to 2.20 Å, where Mg had 6 O at 1.97 to 2.26 Å, and two O have formed a bond of 1.52 Å. At a charge of +2, with one unpaired electron and 96% of the atoms' spin on two O, it has 6 O at 2.03 to 2.15 Å, where Mg had 6 O at 1.97 to 2.26 Å, and lies 0.4 Å off the site, and 2 O atoms have moved 0.7 Å off their sites, and two O have formed a bond of 1.34 Å.", "At a charge of +2, DD-RSH-CAM leaves a force of 3.4 eV/Å, net of any in the perfect cell, on an atom, so that state might gain up to some tenths of an eV by relaxing. With self-interaction taken out, the study in r²SCAN traps a hole 1.61 eV from the valence-band top, at a charge of 0. Methods can differ by half an eV or more on such a carrier, even on one structure."]}, "run_times": {"this_property": ["Our DFT code, r²SCAN DFPT permittivity and Born charges with their ground state (16 atoms, 80 k-points, further k-points of its own for the field's response): 52 s on 4 vCPUs (Intel Xeon 6975P-C).", "Our DFT code, RPA@r²SCAN dielectric matrix at one q-point with its ground state (16 atoms, 3 k-points, 867 empty bands, 150 eV screening cutoff): 14 s on 16 vCPUs (AMD EPYC).", "Our DFT code, DD-RSH-CAM single point (16 atoms, 81 k-points): 59 s on 16 vCPUs (AMD EPYC).", "Our DFT code, DD-RSH-CAM's screened stand-in single point with band energies (16 atoms, 81 k-points, bands at 3 k-points): 2.7 min on 16 vCPUs (AMD EPYC).", "Our DFT code, r²SCAN single point (16 atoms, 48 k-points): 13 s on 4 vCPUs (Intel Xeon Platinum 8488C).", "Our DFT code, HSE06 single point with band energies (16 atoms, 81 k-points, bands at 3 k-points): 86 s on 16 vCPUs (AMD EPYC).", "Our DFT code, r²SCAN single point with band energies (16 atoms, 96 k-points, bands at 4 k-points): 8 s on 4 vCPUs (Intel Xeon 6975P-C).", "Our DFT code, r²SCAN DFPT Γ-point phonons, permittivity and Born charges with their ground state (16 atoms, 80 k-points, further k-points of its own for the field's response): 88 s on 4 vCPUs (Intel Xeon 6975P-C).", "pydefect, finite-size charge corrections, 25 runs: 2 to 4 s each on 4 vCPUs (AMD EPYC), summing to 64 s.", "Its runs, timed or not, include those on the perfect crystal, and the semilocal search for the defect's structures."]}}